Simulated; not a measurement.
{"step": "O–H + H′₂ → O–H′ + HH′", "site": "a dangling bond on O, backed by three Hf", "place": "1.4 Å into the amorphous HfO₂ from interface 2, monolayer MoS₂ over amorphous HfO₂", "stack": "amorphous HfO₂ on monolayer MoS₂", "series": ["the step X–H + H′₂ → X–H′ + HH′ (X is the site's own atom), at the dangling bonds in a stack of amorphous HfO₂ on monolayer MoS₂", "X–H + H′₂ → X–H′ + HH′ (X is the site's own atom), at the dangling bond that H196 leaves in a stack of amorphous HfO₂ on monolayer MoS₂, and in stacks of the same bonding, by the sheet's metal"], "model": "The clean cell has 198 atoms and is 12.7 × 11.0 Å in the plane. It repeats 6 Å of monolayer MoS₂ and 13 Å of amorphous HfO₂, with no vacuum. The periodic stack alternates unstrained monolayer MoS₂ with amorphous HfO₂, whose outermost O atoms are 11 Å apart, across van der Waals gaps. One S atom has a weak bond of 2.9 Å to an exposed Hf. The oxide's faces have 2.9 hydroxyl groups per nm². The oxide was melted and quenched alone, between flat walls, on the learned potential NEP89, and then annealed on the learned potential PET-MAD, while a restraint kept the film from polarising along the normal. This one was chosen from 8 that r²SCAN+rVV10 relaxed, by their energies, gaps, built-in fields and odd coordinations. r²SCAN+rVV10 aged it by keeping whichever of 252 local disturbances lowered it without ordering the glass further, and relaxed its atoms and its period. It is one model of many possible local structures.", "method": "Plane-wave PAW DFT in our DFT code, with waves that fade out about a cutoff of 510 eV and end at 561, the one k-point (¼, ¼, ¼) and 0.01 eV of Gaussian smearing. A model of springs sketched routes for this step, with its possible partners and the sides from which they meet. A learned potential followed those, and proposed 2 routes. The meta-GGA r²SCAN took a single point at each one's top, and relaxed the ends of each, with all atoms free in a fixed lattice. It ran a climbing-image nudged elastic band of five inner images on 1 of them. The screened hybrid HSE06 then relaxed that route's ends and band again. The values in the double range-separated hybrid HISS are single points on HSE06's structures. The values in the GGA RPBE are single points on r²SCAN's structures. In this stack r²SCAN has rVV10 and HSE06 has D3(BJ), and the others have no dispersion. The periodic images of each stage's fitted dipole are removed by this study's own model of layered dielectrics. In the model that corrects for periodic images, the sheet has its bulk crystal's permittivities over one layer's spacing, and a further 0.6 Å of vacuum, with smoothed edges, parts it from the insulator on each side. That width was fitted to the far atoms' potentials in 58 charged states of such stacks with glasses, and in five with h-BN. Every functional's start, top and end were solved with a search for lower electronic states. This is one step at one site of one model, and another mechanism can be lower. The energies have no vibrations, tunnelling or temperature.", "known_errors": "Against 10 measured activation energies of H₂'s reaction with dangling bonds and of the H's loss, with zero-point terms, HSE06 was 0.35 eV off on average (16% of their size). That missed our marks, but beat predicting no change between like cases. The others' mean misses were: HISS 0.36 eV (17%), r²SCAN 0.39 eV (18%). At the Si and Ge of a channel, its barriers counted from H₂ in the gas were on average 0.33 eV too low (21%), and its energies to free an H atom 0.48 eV too high (18%). Some of the measured barriers count from H₂ dissolved in the oxide, which could move that first error by 0.1 eV (6%) either way. Those are all in Si, SiGe, SiC or SiO₂, and no other material's, passivant's or step's energy was checked. In 162 cases drawn at random, a wider search from another seed found a top over 0.1 eV lower in r²SCAN for 11, by up to 1.05 eV (65% of its barrier). In 124 cases, VASP's r²SCAN barrier on the same structures differed by 0.01 eV on average (0.9%).", "notes": ["In HSE06 the path passes a well of at least 0.25 eV, so it is more than one step, and only one of its tops was climbed.", "In r²SCAN the path passes a well of at least 0.26 eV, so it is more than one step, and only one of its tops was climbed."], "conventions": "The reaction energy is the end's less the start's. Each is this route's own local minimum, with the reactants or the products side by side, and their lowest form can lie well under it. Atoms keep their numbers in the clean stack, but for added ones and the site's own H, which follow those, and z runs across the layers. Each near atom is given in one periodic image, so a bond may cross the cell's edge. An IAO charge is an atom's charge in our DFT code's intrinsic atomic orbitals.", "bonds_in_HSE06": {"broken": ["O189–H199", "H200–H201"], "formed": ["Hf49–H199", "O189–H200", "H199–H201"]}, "barrier_eV": {"HSE06": 1.0, "HISS": 1.11, "r²SCAN": 0.99, "RPBE": 0.96}, "reverse_barrier_eV": {"HSE06": 1.0, "HISS": 1.11, "r²SCAN": 0.99, "RPBE": 0.96}, "reaction_energy_eV": {"HSE06": 0.0, "HISS": 0.0, "r²SCAN": 0.0, "RPBE": 0.0}, "eV over the neutral passivated site alone and H₂ in the gas": {"start": {"HSE06": 0.22, "HISS": 0.42, "r²SCAN": 0.33, "RPBE": 0.87}, "top": {"HSE06": 1.22, "HISS": 1.53, "r²SCAN": 1.32, "RPBE": 1.84}, "end": {"HSE06": 0.22, "HISS": 0.42, "r²SCAN": 0.33, "RPBE": 0.87}}, "agreement_of_the_functionals": {"spread_of_the_barrier": "0.15 eV, or 15% of HSE06's barrier", "all_give_the_reaction_energy_one_sign": true}, "paths": {"HSE06": {"distance_along_it_angstrom": [0.0, 1.28, 2.64, 3.42, 4.41, 5.64, 6.45], "uncorrected_energy_eV": [0.0, 0.67, 1.01, 0.6, 0.85, 0.1, 0.0], "lengths_angstrom": {"Hf49–H199": [2.92, 2.45, 2.54, 2.44, 2.05, 2.43, 2.43], "O189–H199": [0.96, 1.12, 2.11, 2.31, 2.24, 2.62, 2.83], "O189–H200": [2.49, 2.06, 1.39, 0.99, 0.96, 0.95, 0.95], "H199–H201": [1.9, 2.24, 2.12, 2.01, 0.87, 0.75, 0.76], "H200–H201": [0.76, 0.75, 0.88, 1.46, 1.5, 1.58, 1.68]}}, "r²SCAN": {"distance_along_it_angstrom": [0.0, 1.2, 2.27, 3.34, 4.33, 5.46, 6.52], "uncorrected_energy_eV": [0.0, 0.53, 0.91, 0.65, 1.0, 0.21, 0.0], "lengths_angstrom": {"Hf49–H199": [2.91, 2.47, 2.55, 2.5, 2.05, 2.36, 2.38], "O189–H199": [0.96, 1.05, 1.99, 2.34, 2.26, 2.51, 2.84], "O189–H200": [2.5, 2.05, 1.75, 1.0, 0.98, 0.96, 0.96], "H199–H201": [1.92, 2.23, 2.22, 2.11, 1.07, 0.75, 0.76], "H200–H201": [0.76, 0.75, 0.78, 1.43, 1.47, 1.59, 1.69]}}}, "hydrogen's_vibrations_in_r²SCAN": {"moving_atoms_with_all_others_held": ["H199", "H200", "H201"], "harmonic_modes_per_cm": {"start": [405, 533, 573, 583, 651, 804, 901, 3716, 4128], "top": ["1071i", 758, 835, 961, 1065, 1363, 1477, 1792, 3352], "end": [407, 531, 572, 581, 650, 802, 899, 3715, 4133]}, "zero_point_energy_to_add_eV": {"barrier": {"H": -0.043, "D": -0.03}, "reverse_barrier": {"H": -0.043, "D": -0.03}, "reaction_energy": {"H": 0.0, "D": 0.0}}}, "rates": {"about": "Estimates as (kT/h) exp(−barrier/kT), with any zero-point term above, and with no entropy or tunnelling. They are for atoms that already lie as at that end, so the supply of a reactant isn't in them. A barrier under 0.15 eV has none, nor has a path with no top between its ends, or an end that is held or that lies over a dip. The isotope ratio is from the harmonic partition functions of the modes above. An error of 0.1 eV is a factor of 18 at 125 °C, and of 6 at 400 °C.", "forward at 125 °C": {"log10_per_second": {"HSE06": 0.8, "HISS": -0.6, "r²SCAN": 0.9, "RPBE": 1.3}, "spread_in_decades": 1.9, "rate_over_that_with_D_for_every_moving_H": 2.4}, "forward at 400 °C": {"log10_per_second": {"HSE06": 6.0, "HISS": 5.2, "r²SCAN": 6.1, "RPBE": 6.3}, "spread_in_decades": 1.1, "rate_over_that_with_D_for_every_moving_H": 2.2}, "reverse at 125 °C": {"log10_per_second": {"HSE06": 0.8, "HISS": -0.6, "r²SCAN": 0.9, "RPBE": 1.3}, "spread_in_decades": 1.9, "rate_over_that_with_D_for_every_moving_H": 2.4}, "reverse at 400 °C": {"log10_per_second": {"HSE06": 6.0, "HISS": 5.2, "r²SCAN": 6.1, "RPBE": 6.3}, "spread_in_decades": 1.1, "rate_over_that_with_D_for_every_moving_H": 2.2}}, "electrons_in_HSE06": {"gap of monolayer MoS₂, eV": 2.12, "start": {"iao_charges": {"H199": 0.36, "H200": -0.02, "H201": 0.06, "O189": -0.76}}, "top": {"iao_charges": {"H199": 0.39, "H200": 0.17, "H201": -0.17, "O189": -0.81}, "localised orbitals over the valence edge of monolayer MoS₂": [{"eV": -0.63, "spin": "both", "filling": 1.0, "largest_shares": {"O189": 0.23, "O136": 0.1, "H201": 0.09}}]}, "end": {"iao_charges": {"H199": 0.06, "H200": 0.36, "H201": -0.02, "O189": -0.76}}}, "ends_in_HSE06": {"start": [{"atom": "H199", "bonds_angstrom": {"O189": 0.955}}, {"atom": "H200", "bonds_angstrom": {"H201": 0.756}}, {"atom": "H201", "bonds_angstrom": {"H200": 0.756, "Hf49": 2.433}, "bond_angles_degrees": [87.1]}, {"atom": "O189", "bonds_angstrom": {"H199": 0.955, "Hf81": 2.134, "Hf82": 2.166}, "bond_angles_degrees": [89.5, 115.4, 124.1]}], "end": [{"atom": "H199", "bonds_angstrom": {"H201": 0.756, "Hf49": 2.431}, "bond_angles_degrees": [87.2]}, {"atom": "H200", "bonds_angstrom": {"O189": 0.955}}, {"atom": "H201", "bonds_angstrom": {"H199": 0.756}}, {"atom": "O189", "bonds_angstrom": {"H200": 0.955, "Hf81": 2.134, "Hf82": 2.166}, "bond_angles_degrees": [89.5, 115.5, 124.0]}]}, "near_atoms_in_HSE06_angstrom": {"start": {"H201": [-0.45, 0.29, 0.28], "H200": [-0.03, -0.33, 0.16], "H195": [-1.45, -1.74, 0.75], "H199": [1.45, 0.45, 0.25], "Hf49": [-0.25, 0.75, -2.1], "O189": [2.36, 0.35, 0.0], "O109": [-1.72, 1.53, -0.54], "O96": [0.66, -1.17, -2.05], "O131": [0.91, 2.16, -1.28], "O101": [-1.56, -2.24, -0.06], "S37": [0.31, -1.44, 2.58], "H197": [-1.59, 2.49, -0.4], "O152": [-2.0, -0.38, -2.23], "S40": [-1.3, 1.32, 2.59], "O97": [1.98, -2.57, -0.4], "Hf78": [0.02, -3.15, -1.26], "S47": [1.87, 1.35, 2.61], "Hf81": [3.05, -1.07, -1.44], "Hf82": [3.16, 1.95, -1.23], "O142": [2.85, 0.5, -2.7], "H198": [2.37, -3.33, 0.04], "S44": [3.48, -1.44, 2.56], "O136": [4.61, 0.3, -0.76]}, "top, those over 0.1 Å from the start": {"H201": [0.0, 0.0, 0.0], "H200": [0.87, 0.08, -0.04], "H195": [-1.39, -1.38, 0.5], "H199": [0.86, 1.93, -0.12], "Hf49": [-0.29, 0.65, -1.99], "O189": [2.23, 0.33, -0.18], "O131": [0.82, 2.26, -1.03], "O101": [-1.57, -2.13, -0.07], "Hf82": [3.26, 1.83, -1.21]}, "end, those over 0.1 Å from the start": {"H201": [-0.03, -0.33, 0.16], "H200": [1.45, 0.45, 0.25], "H199": [-0.45, 0.28, 0.28]}}, "run_times": ["r²SCAN relaxation in our DFT code (198 atoms): 98 s on 16 vCPUs (AMD EPYC).", "r²SCAN single point with a search for lower states in our DFT code, 4 runs (198 to 200 atoms): 454 to 912 s each on 16 vCPUs (AMD EPYC, Intel Xeon).", "sketches of the reaction's routes from a model of springs: 4 s on 2 vCPUs (AMD EPYC).", "searches for saddles and their ends with a learned potential, and not DFT (200 atoms): 54 s on one shared H100.", "r²SCAN single point in our DFT code, 2 runs (200 atoms): 74 to 100 s each on 16 vCPUs (AMD EPYC, Intel Xeon).", "r²SCAN relaxation of a reaction's end in our DFT code, 4 runs (200 atoms): 229 to 399 s each on 16 vCPUs (AMD EPYC, Intel Xeon).", "r²SCAN elastic band in our DFT code (200 atoms): 2,220 s on 16 vCPUs (Intel Xeon).", "HSE06 relaxation in our DFT code (198 atoms): 648 s on 16 vCPUs (AMD EPYC).", "HSE06 single point with a search for lower states in our DFT code (198 atoms): 58 s on one H200.", "HSE06 relaxation of a reaction's end in our DFT code (200 atoms): 20 s on one H100.", "HSE06 relaxation of a reaction's end in our DFT code (200 atoms): 1,285 s on 16 vCPUs (Intel Xeon).", "HSE06 elastic band in our DFT code (200 atoms): 4,781 s on 32 vCPUs (AMD EPYC).", "HSE06 single point with a search for lower states in our DFT code, 3 runs (200 atoms): 1,322 to 2,350 s each on 32 vCPUs (AMD EPYC, Intel Xeon).", "HISS single point with a search for lower states in our DFT code, 3 runs (200 atoms): 1,501 to 2,453 s each on 32 vCPUs (AMD EPYC, Intel Xeon).", "HISS single point with a search for lower states in our DFT code (198 atoms): 92 s on one H100.", "RPBE single point with a search for lower states in our DFT code, 4 runs (198 to 200 atoms): 127 to 162 s each on 16 vCPUs (AMD EPYC).", "r²SCAN displacements of hydrogen in our DFT code, 3 runs (200 atoms): 607 to 1,363 s each on 16 vCPUs (AMD EPYC, AMD EPYC 9755, Intel Xeon)."]}